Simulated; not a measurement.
{"material": "amorphous SiO₂/largely crystalline HfO₂ with an oxide layer of 75% Sr and 25% Zr", "family": "dipole layers between amorphous silica and largely crystalline hafnia", "design": {"dopant": "Sr", "codopant": "Zr", "share": 25}, "added_cations_1e14_per_cm2": {"Sr": 5.44, "Zr": 1.81}, "method": "Learned potentials made this structure. NEP89 quenched the two films, and PET-MAD relaxed them, and then, with every mass set to 25 u, melted the middle of the stack at 5000 K, held it at 3200 K for 4.5 ps, cooled it to 1400 K in 9 ps and then to 100 K, and relaxed it. r²SCAN at 500 eV (PAW, Γ point, dipole correction) then relaxed it for up to 12 steps, towards 0.12 eV/Å. Atoms tagged 0 stayed where the potentials put them, and those tagged 2 moved as one body. The undoped stacks' and crystalline oxides' values were calculated beforehand in the DFT code, with the same PAW files. A threshold shift is the vacuum step of a blank, which is the same stack with a layer of HfO₂, less this stack's.", "check_against_measurements": "This method missed its check: for six elements, differences between mean shifts were 0.32 V off, where 0.25 was allowed and predicting no change gives 0.44. That supports a large change's direction, and not its size. The other quantities are unchecked. Measured with Sr alone, in other stacks: the most negative of five caps of unknown dose (Kirsch et al., Applied Physics Letters, 2008), whose shifts were 0.25 to 0.6 V in size (Sivasubramani et al., VLSI Symposium 2007). No measured shift was compared for Zr.", "limits": "There is no silicon channel, gate metal or fixed charge, and the layer was put at the interface by hand. The potentials have no explicit long-range electrostatics. PET-MAD's energies favour large dipoles more than r²SCAN's do, so it probably exaggerates differences between layers. The slab's free faces can set its gap. The melt's height is fixed by an assumed volume for each oxide, which the added thickness mostly repeats.", "note": "This is one small glass. Its step scatters from glass to glass by 0.6 to 1.2 V, depending on the layer, so only the mean of many is a prediction. A state's shares are as the DFT code divides it among the atoms, and another division would give other shares.", "zero_of_the_shifts": "The blank only adds HfO₂ to HfO₂, which should shift nothing, yet its vacuum step lies 0.26 ± 0.05 V from that of the stack with no layer, for an unknown cause. So the zero of these shifts is unsure by about that much, and those from the blank were mostly more negative than the measured ones.", "threshold_shift_of_all_cells_V": {"mean": -1.057, "standard_error": 0.075, "cells": 128, "mean_from_the_stack_with_no_layer": -0.793}, "r2SCAN": {"vacuum_step_hafnia_less_silica_eV": -0.743, "slab_gap_eV": 4.13, "highest_filled_state_shares": {"Si": 0.04, "O": 0.94, "Hf": 0.0, "Zr": 0.0, "Sr": 0.02}, "lowest_empty_state_shares": {"Si": 0.04, "O": 0.57, "Hf": 0.18, "Zr": 0.09, "Sr": 0.12}, "threshold_shift_V": -0.63, "largest_force_left_eV_per_angstrom": 0.744, "dopants": {"Sr": {"effective_coordination_number": 5.54, "oxygen_bond_angstrom": 2.53, "share_of_its_oxygens_on_Si": 0.48, "share_of_its_oxygens_on_Hf": 0.55}, "Zr": {"effective_coordination_number": 4.88, "oxygen_bond_angstrom": 2.057, "share_of_its_oxygens_on_Si": 0.45, "share_of_its_oxygens_on_Hf": 0.45}}, "Si_O_Si_bridges": 43, "oxygens_on_one_Si": 10, "O_O_bonds": 0}, "structure_from_the_learned_potentials": {"cell_angstrom": [10.5, 10.5, 29.0], "elements": "Si Si Si O Si O Si O O O O Si Si Si Si O O Si O Si Si O O Si O Si O O Si O O Si O Si O Si Si O Si Si Si O O O O O O O O Si O O O O Si O O O O O O O O O O O O O O O O O O Hf Hf O O O O O O O O O Hf O O O O O O O O Hf O O O Hf O Hf O O Hf O Hf Hf Hf O O O Hf O O Hf Hf O O Hf O O Hf Hf O O O Hf Hf O O Hf Hf O Hf O O O O Hf Hf O O Hf O O Zr O Sr O Sr Sr Sr O O O O Sr Sr O Zr O O O", "tags": "101111000111011101011101101001101000010001110000010101001001000001010111211112112111222122212111221211221122222222112222112121111211212112121221111111111111111111", "positions_angstrom": [[3.127, 7.609, 10.829], [4.583, 10.281, 6.124], [6.033, 7.372, 11.193], [0.927, 0.558, 11.106], [5.428, 8.858, 14.984], [9.095, 7.614, 13.393], [7.96, 3.932, 8.51], [3.571, 0.845, 5.366], [2.392, 4.998, 7.629], [6.436, 3.692, 13.299], [6.114, 6.852, 9.688], [8.693, 8.28, 12.033], [2.43, 1.911, 5.883], [2.382, 10.337, 10.96], [4.913, 2.702, 10.562], [3.216, 0.716, 9.928], [4.439, 0.126, 7.727], [5.543, 4.713, 12.409], [9.932, 1.533, 7.383], [3.246, 3.241, 12.963], [10.048, 10.396, 10.556], [4.6, 8.112, 11.204], [4.771, 2.489, 8.905], [3.015, 8.638, 13.349], [6.129, 6.203, 12.311], [3.667, 1.329, 8.529], [3.126, 6.398, 9.777], [2.744, 3.464, 5.455], [8.448, 7.494, 6.681], [9.342, 7.347, 10.791], [3.033, 10.036, 12.438], [3.612, 7.319, 6.412], [1.688, 3.361, 13.293], [7.721, 10.218, 5.943], [0.664, 5.128, 5.763], [2.115, 6.365, 8.46], [6.062, 6.389, 8.15], [9.287, 9.808, 11.847], [2.249, 4.91, 6.004], [8.604, 1.15, 8.236], [9.87, 1.815, 5.779], [5.486, 4.189, 10.858], [8.327, 3.926, 10.066], [9.629, 3.897, 14.167], [9.361, 3.34, 5.442], [0.924, 1.578, 5.314], [7.606, 2.42, 8.052], [9.434, 7.773, 7.959], [8.337, 8.736, 5.641], [10.09, 7.7, 9.388], [4.711, 6.505, 7.29], [5.865, 1.635, 11.376], [7.852, 10.403, 7.556], [10.473, 9.267, 9.517], [9.651, 4.77, 6.185], [9.295, 4.494, 7.758], [0.72, 6.554, 9.254], [6.132, 10.405, 5.598], [3.072, 6.178, 5.355], [2.328, 8.876, 10.241], [4.128, 8.732, 5.825], [7.008, 7.414, 7.375], [8.808, 6.131, 5.851], [6.715, 4.896, 8.14], [2.352, 7.602, 7.421], [6.63, 1.772, 16.685], [8.712, 0.802, 5.2], [2.442, 7.414, 12.337], [2.51, 1.845, 7.511], [9.064, 0.952, 9.808], [7.123, 8.462, 11.638], [3.489, 2.711, 11.428], [8.582, 1.746, 23.727], [2.794, 6.929, 19.718], [8.461, 0.109, 19.673], [4.463, 5.252, 20.119], [6.722, 7.212, 18.317], [8.552, 3.497, 21.773], [1.356, 3.748, 17.309], [9.486, 3.159, 17.926], [0.897, 8.732, 23.8], [4.449, 8.812, 20.064], [6.954, 4.113, 18.754], [1.909, 8.763, 19.834], [4.706, 5.234, 22.257], [8.585, 8.739, 23.736], [8.549, 10.486, 21.781], [9.217, 5.584, 16.844], [5.826, 3.488, 21.96], [3.336, 1.739, 23.739], [8.555, 6.996, 21.771], [5.374, 10.395, 14.506], [0.582, 6.991, 21.971], [0.795, 3.594, 15.096], [9.599, 0.274, 17.989], [9.74, 5.021, 19.944], [3.337, 8.73, 23.727], [7.296, 6.988, 23.353], [1.906, 5.103, 19.617], [9.962, 5.243, 22.258], [0.8, 1.653, 15.912], [4.336, 0.225, 18.115], [7.29, 3.492, 23.353], [3.303, 6.968, 21.779], [5.565, 5.362, 18.216], [2.972, 0.072, 19.63], [9.962, 8.738, 22.27], [3.296, 10.491, 21.782], [3.297, 3.479, 21.773], [3.335, 5.226, 23.733], [9.962, 1.74, 22.265], [0.895, 1.74, 23.795], [0.892, 5.24, 23.791], [7.293, 10.49, 23.361], [5.367, 8.773, 18.302], [6.281, 5.568, 16.359], [0.574, 3.49, 21.974], [2.047, 10.486, 23.37], [6.146, 8.736, 23.785], [0.575, 10.487, 21.987], [8.528, 3.384, 19.69], [3.205, 3.523, 19.677], [6.141, 5.239, 23.782], [7.201, 1.744, 19.794], [8.582, 5.247, 23.724], [0.214, 5.157, 18.167], [5.756, 1.774, 18.393], [3.966, 2.242, 14.036], [6.895, 10.035, 18.48], [2.045, 6.982, 23.364], [0.281, 8.892, 18.363], [1.958, 1.91, 19.389], [4.705, 1.74, 22.263], [9.68, 8.964, 20.017], [6.143, 1.745, 23.786], [9.771, 1.709, 20.147], [4.051, 6.915, 18.158], [4.713, 8.734, 22.26], [0.521, 1.791, 17.9], [5.821, 10.489, 21.976], [1.652, 10.362, 17.907], [2.046, 3.486, 23.362], [5.828, 6.984, 21.962], [4.387, 1.757, 20.171], [7.896, 7.037, 16.642], [6.928, 8.377, 15.315], [0.292, 6.047, 13.067], [4.014, 4.708, 13.016], [8.233, 0.01, 15.894], [7.715, 3.687, 15.72], [8.628, 2.807, 12.03], [9.321, 8.376, 17.018], [7.721, 1.424, 13.926], [4.468, 3.488, 18.081], [1.162, 7.019, 18.06], [3.017, 0.421, 15.772], [2.869, 6.902, 16.006], [2.136, 8.85, 14.645], [5.89, 1.544, 13.419], [1.332, 5.466, 15.118], [4.478, 8.067, 13.897], [4.599, 8.769, 16.383]]}, "structure_after_r2SCAN": {"cell_angstrom": [10.5, 10.5, 29.0], "elements": "Si Si Si O Si O Si O O O O Si Si Si Si O O Si O Si Si O O Si O Si O O Si O O Si O Si O Si Si O Si Si Si O O O O O O O O Si O O O O Si O O O O O O O O O O O O O O O O O O Hf Hf O O O O O O O O O Hf O O O O O O O O Hf O O O Hf O Hf O O Hf O Hf Hf Hf O O O Hf O O Hf Hf O O Hf O O Hf Hf O O O Hf Hf O O Hf Hf O Hf O O O O Hf Hf O O Hf O O Zr O Sr O Sr Sr Sr O O O O Sr Sr O Zr O O O", "tags": "101111000111011101011101101001101000010001110000010101001001000001010111211112112111222122212111221211221122222222112222112121111211212112121221111111111111111111", "positions_angstrom": [[3.07, 7.667, 10.721], [4.583, 10.281, 6.124], [5.959, 7.508, 11.118], [0.862, 0.658, 10.95], [5.231, 8.98, 14.637], [8.867, 7.726, 13.423], [7.96, 3.932, 8.51], [3.571, 0.845, 5.366], [2.392, 4.998, 7.629], [6.351, 3.889, 13.263], [6.072, 6.904, 9.657], [8.601, 8.364, 12.006], [2.43, 1.911, 5.883], [2.282, 10.371, 10.862], [4.851, 2.824, 10.552], [3.235, 0.739, 9.94], [4.439, 0.126, 7.727], [5.482, 4.873, 12.338], [9.932, 1.533, 7.383], [3.072, 3.479, 12.761], [9.973, 10.428, 10.548], [4.52, 8.236, 11.09], [4.771, 2.489, 8.905], [2.793, 8.625, 13.206], [6.061, 6.376, 12.262], [3.667, 1.329, 8.529], [3.142, 6.413, 9.733], [2.744, 3.464, 5.455], [8.448, 7.494, 6.681], [9.347, 7.373, 10.856], [2.774, 10.051, 12.384], [3.612, 7.319, 6.412], [1.524, 3.793, 13.066], [7.721, 10.218, 5.943], [0.664, 5.128, 5.763], [2.115, 6.365, 8.46], [6.062, 6.389, 8.15], [9.297, 9.857, 11.893], [2.249, 4.91, 6.004], [8.604, 1.15, 8.236], [9.87, 1.815, 5.779], [5.45, 4.325, 10.799], [8.315, 4.005, 10.044], [9.457, 3.973, 13.916], [9.361, 3.34, 5.442], [0.924, 1.578, 5.314], [7.606, 2.42, 8.052], [9.434, 7.773, 7.959], [8.337, 8.736, 5.641], [10.049, 7.696, 9.407], [4.711, 6.505, 7.29], [5.686, 1.826, 11.5], [7.852, 10.403, 7.556], [10.367, 9.279, 9.523], [9.651, 4.77, 6.185], [9.295, 4.494, 7.758], [0.724, 6.595, 9.262], [6.132, 10.405, 5.598], [3.072, 6.178, 5.355], [2.251, 8.92, 10.112], [4.128, 8.732, 5.825], [7.008, 7.414, 7.375], [8.808, 6.131, 5.851], [6.715, 4.896, 8.14], [2.352, 7.602, 7.421], [5.912, 2.094, 15.95], [8.712, 0.802, 5.2], [2.289, 7.408, 12.167], [2.51, 1.845, 7.511], [8.959, 0.952, 9.817], [7.08, 8.601, 11.483], [3.331, 2.993, 11.23], [8.288, 1.969, 23.208], [2.538, 7.128, 19.258], [8.195, 0.211, 19.153], [4.15, 5.42, 19.635], [6.497, 7.313, 18.065], [8.257, 3.72, 21.253], [1.332, 3.702, 17.386], [9.258, 3.267, 17.365], [0.603, 8.955, 23.281], [4.238, 9.053, 19.6], [6.648, 4.116, 18.113], [1.686, 8.971, 19.421], [4.412, 5.457, 21.738], [8.291, 8.962, 23.217], [8.255, 10.708, 21.261], [8.872, 5.748, 16.536], [5.532, 3.711, 21.441], [3.042, 1.962, 23.22], [8.26, 7.219, 21.252], [5.066, 10.447, 14.03], [0.287, 7.214, 21.452], [0.589, 3.56, 14.843], [9.42, 0.342, 17.566], [9.45, 5.188, 19.349], [3.043, 8.952, 23.208], [7.001, 7.21, 22.834], [1.575, 5.376, 19.302], [9.668, 5.466, 21.739], [0.548, 1.738, 15.646], [4.204, 0.423, 17.656], [6.996, 3.715, 22.834], [3.008, 7.191, 21.26], [5.331, 5.584, 17.866], [2.798, 0.242, 19.176], [9.668, 8.96, 21.751], [3.002, 10.714, 21.263], [3.003, 3.702, 21.254], [3.041, 5.448, 23.214], [9.668, 1.963, 21.746], [0.601, 1.963, 23.276], [0.598, 5.463, 23.272], [6.999, 10.712, 22.842], [5.169, 8.957, 17.862], [5.949, 5.846, 15.979], [0.28, 3.713, 21.455], [1.752, 10.709, 22.851], [5.852, 8.958, 23.265], [0.281, 10.71, 21.468], [8.28, 3.554, 19.125], [2.76, 3.742, 19.117], [5.847, 5.462, 23.263], [6.966, 1.834, 19.06], [8.288, 5.47, 23.204], [0.083, 5.36, 17.639], [5.378, 2.164, 17.87], [3.611, 2.38, 13.825], [6.855, 9.925, 17.896], [1.751, 7.205, 22.844], [0.119, 9.038, 17.954], [1.674, 1.959, 19.238], [4.411, 1.962, 21.744], [9.443, 9.106, 19.552], [5.849, 1.968, 23.267], [9.507, 1.906, 19.592], [3.849, 7.116, 17.733], [4.419, 8.956, 21.741], [0.29, 1.895, 17.711], [5.527, 10.712, 21.457], [1.484, 10.556, 17.508], [1.752, 3.709, 22.842], [5.533, 7.207, 21.443], [4.168, 2.061, 19.601], [7.637, 7.244, 16.371], [6.74, 8.57, 14.976], [0.062, 6.155, 13.13], [3.938, 4.887, 12.945], [8.426, -0.047, 15.374], [7.532, 3.931, 15.493], [8.356, 2.787, 11.918], [9.221, 8.444, 16.588], [7.606, 1.492, 13.784], [4.086, 3.806, 17.552], [1.013, 7.197, 17.648], [2.742, 0.465, 15.401], [3.007, 6.689, 15.545], [1.878, 8.704, 14.49], [5.718, 1.799, 13.66], [0.938, 5.434, 15.44], [4.275, 8.044, 13.665], [4.369, 8.92, 16.006]]}, "run_times": ["melt and quench of 2 cells with the learned potential PET-MAD, 64 runs (162 atoms): 3,407 to 6,170 s each on 4 vCPUs (AMD EPYC).", "r²SCAN relaxation, 128 runs (162 atoms): 111 to 1,262 s each on 16 vCPUs (AMD EPYC, Intel Xeon).", "HSE06 single point, 4 runs (162 atoms): 439 to 702 s each on 16 vCPUs (AMD EPYC)."]}